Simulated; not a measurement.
{"subject": "Diffusion of one Mo adatom on Rh(111) under 1.5% of biaxial tension", "series": ["Adatoms on Rh(111) under 1.5% of biaxial tension, in which the adatom changes", "Mo adatoms on Rh(111), under strain, in which the biaxial strain changes"], "substrate": "The cell has Rh₆₄ and one adatom, in 10.85 × 10.85 Å at 60°, and is 22.1 Å high. It was cut from the fcc crystal (a = 3.780 Å in PBEsol), with close-packed rows along x, and its lowest 32 atoms are held. The clean slab was relaxed in each semilocal method, also from one random shake, which found nothing lower by over 0.02 eV. No other reconstruction was tried, whatever the real face does.", "method": {"PBEsol": "Plane-wave PAW in the DFT code, with a cutoff of 420 eV (the middle of a smooth one), 3 × 3 k-points centred on Γ, Gaussian smearing of 0.15 eV extrapolated to zero, and a dipole correction. Sites and saddles were run without spin, unless a test of each found a lower magnetic state. Each site and saddle is converged to 0.03 eV/Å on DFT's own forces, and each saddle's DFT curvature along its path is negative or nearly zero, unless a doubt says otherwise. Forces had an SCF tolerance of 1e-6 eV an atom, which is looser than the default. Each energy had the default, and the program's search for lower electronic states. In a magnetic slab that search keeps the order of the slab's moments.", "r²SCAN+rVV10": "Converged in the same way at its own lattice constant (+0.2%), with a cutoff of 450 eV. Its points began at PBEsol's, and it had no search of its own for other sites or paths.", "RPBE": "Converged in the same way at its own lattice constant (+1.9%), with a cutoff of 420 eV. Its points began at PBEsol's, and it had no search of its own for other sites or paths.", "search": "The learned potential PET-MAD-S v1.6.0, corrected to this case's 12 PBEsol points, proposed the structures. From 6 unlike places it found 2 sites and traced 2 paths between sites, and 4 exchanges with one surface atom, of which DFT followed the lowest if it came within about 0.6 eV of the hops. Every energy here is DFT's, but which sites a saddle joins, and the stability of each point in other directions, rest on that corrected potential. An exchange that DFT didn't follow can still end far below the adatom's lowest site.", "left_out": "The energies have no zero-point or thermal part, and no spin–orbit coupling. The cell is neutral, and the surface has no defects but those named."}, "known_errors": ["No measurement on a strained, capped, alloyed or partly covered metal was compared. Against 87 measured barriers on flat faces, mostly of metals, r²SCAN+rVV10's median error is 26% (0.08 eV), more often too high than too low, which misses our mark of 20%. Between cases that share an adatom or a substrate and differ by over 0.1 eV, it has the right order in 169 of 186 pairs, with a mean error of 47% of the mean difference. The measurements have errors too, and those of different laboratories sometimes differ severalfold. On the 67 that all three have, the median errors are 25% in r²SCAN+rVV10, 26% in PBEsol and 19% in RPBE.", "Against 26 measured adsorption energies of metal atoms, nearly all on metals, r²SCAN+rVV10's median error is 26% (0.53 eV; always guessing the measured median gives 15%), and it binds too strongly in 21. That misses our mark of 10%.", "A harder search from other starts, begun on another potential, was made for 24 random cases of this sort. It changed none of 31 barriers by over 0.03 eV, and 2 more had a value in only one of the searches. Rearranged structures are only met by chance, and it met one over 0.1 eV below the usual search's lowest in 1 of those cases. In one its lowest site was 1.6 eV (20%) higher.", "In 15 random cases on flat metals, two more layers with a finer k-mesh and more vacuum changed barriers by a mean of 0.01 eV (2% of their mean size) and at most 0.03 eV, and adsorption energies by a mean of 0.04 eV (1% or less of their mean size) and at most 0.14 eV. In 1 case the larger cell gave no barrier. In one more the two cells' lowest sites were unlike structures, 2.8 eV apart.", "In 11 random cases on flat metals, a wider cell changed barriers by a mean of 0.01 eV (3% of their mean size) and at most 0.07 eV, and adsorption energies by a mean of 0.04 eV (1% of their mean size) and at most 0.11 eV. In one more the two cells' lowest sites were unlike structures, 1.1 eV apart."], "meanings": "An adsorption energy is from the clean slab and the free atom, and is negative where the atom binds. A barrier for hopping is the highest saddle on the lowest route that was found from the adatom's lowest site to a copy of it, less that site's energy. A structure counts as rearranged, and not as a site, if an atom of the slab has left its place, or if the adatom lies over 2 Å below where it would touch the slab from above (by covalent radii).", "doubts": ["Some of these results are doubtful; see the notes after them."], "energies_eV": {"barrier for hopping, in the easiest direction": {"PBEsol": 0.468, "r²SCAN+rVV10": 0.454, "RPBE": 0.433}, "adsorption energy": {"PBEsol": -5.846, "r²SCAN+rVV10": -4.681, "RPBE": -4.481}}, "agreement_between_methods": ["The barrier for hopping spans 0.035 eV among these 3 methods, or 8% of their mean size.", "The adsorption energy spans 1.365 eV among these 3 methods, or 27% of their mean size.", "They agree on the sign of each energy that more than one of them gives."], "rates_per_second": {"about": "At 25, 100, 250 and 400 °C, for crossing one copy of that saddle from the site that its barrier counts from, by transition-state theory with no tunnelling or recrossing. Every method takes PBEsol's prefactors, which treat the adatom alone, on a held slab, as a quantum harmonic oscillator. The prefactors haven't been checked against measurements, and an error of 0.1 eV in a barrier changes a rate 49-fold at 25 °C and 5.6-fold at 400 °C.", "hopping, in the easiest direction": {"prefactor": "3.5e12, 3.5e12, 3.5e12, 3.5e12 (from vibrations of 4.3, 4.3 and 7.2 THz at the site, and 5.4 and 7.1 THz across the saddle)", "PBEsol": "4.3e4, 1.7e6, 1.1e8, 1.1e9", "r²SCAN+rVV10": "7.5e4, 2.6e6, 1.5e8, 1.4e9", "RPBE": "1.7e5, 5.0e6, 2.4e8, 2.0e9", "fastest_over_slowest": "3.9, 3, 2.2, 1.8"}}, "routes_in_PBEsol": {"barrier for hopping, in the easiest direction": "Routes of this height span the whole plane. On the corrected potential one of them has 2 moves, of 1.6 and 1.6 Å, and advances by (1.4, 2.4) Å."}, "sites_and_saddles_in_PBEsol": {"lowest site": {"place": "an hcp hollow (above an atom of the second layer)", "nearest_neighbours_A": "3 Rh at 2.28", "height_over_the_clean_slab's_outermost_atom_A": 1.57, "most_displaced_atom_of_the_slab": "Rh, by 0.18 Å", "adatom's_Bader_charge_e": 0.71, "adatom's_Hirshfeld_moment_muB": 0.0, "change_in_the_work_function_eV": -0.7, "atoms_around_the_adatom_A": "Mo 0.00 0.00 0.00; Rh 0.00 -1.73 -1.49; Rh -1.50 0.86 -1.49; Rh 1.50 0.86 -1.49; Rh 2.74 -1.58 -1.55; Rh 0.00 3.16 -1.55; Rh -2.74 -1.58 -1.55; Rh 0.00 0.00 -3.66"}, "saddle of the hop": {"energy_over_the_lowest_site_eV": 0.468, "place": "a bridge", "nearest_neighbours_A": "2 Rh at 2.22, 1 Rh at 2.62", "height_over_the_clean_slab's_outermost_atom_A": 1.58, "most_displaced_atom_of_the_slab": "Rh, by 0.24 Å", "adatom's_Bader_charge_e": 0.69, "adatom's_Hirshfeld_moment_muB": 0.0, "change_in_the_work_function_eV": -0.68, "adatom's_rough_share_of_the_motion_along_the_path": 0.86, "atoms_around_the_adatom_A": "Mo 0.00 0.00 0.00; Rh -0.87 -1.33 -1.55; Rh 0.72 1.42 -1.55; Rh 1.91 -1.10 -1.42; Rh -2.10 1.21 -1.48; Rh -0.76 0.44 -3.67; Rh 3.35 1.26 -1.56; Rh 0.58 -3.53 -1.56; Rh -0.78 3.62 -1.57; Rh -3.52 -1.14 -1.57"}, "other site 1": {"energy_over_the_lowest_site_eV": 0.22, "place": "an fcc hollow (above no atom of the second layer)", "nearest_neighbours_A": "3 Rh at 2.27", "height_over_the_clean_slab's_outermost_atom_A": 1.57, "most_displaced_atom_of_the_slab": "Rh, by 0.21 Å", "adatom's_Bader_charge_e": 0.73, "adatom's_Hirshfeld_moment_muB": 0.0, "change_in_the_work_function_eV": -0.64, "atoms_around_the_adatom_A": "Mo 0.00 0.00 0.00; Rh 0.00 1.74 -1.45; Rh -1.51 -0.87 -1.45; Rh 1.51 -0.87 -1.45; Rh -2.75 1.59 -1.54; Rh 2.75 1.59 -1.54; Rh 0.00 -3.18 -1.54; Rh -1.34 0.77 -3.67; Rh 1.34 0.77 -3.67; Rh 0.00 -1.55 -3.67"}}, "clean_surface": {"work_function_eV": {"PBEsol": 5.25, "r²SCAN+rVV10": 5.15, "RPBE": 4.92}, "top_layer's_d_band_centre_from_the_Fermi_level_eV": {"PBEsol": {"Rh": -1.77}}, "largest_Hirshfeld_moment_of_an_atom_muB": {"PBEsol": 0.0, "r²SCAN+rVV10": 0.61, "RPBE": 0.0}}, "free_atom": {"moment_muB": {"PBEsol": 6.0, "r²SCAN+rVV10": 6.0, "RPBE": 6.0}}, "notes_on_the_results": {"doubts": ["The clean slab is magnetic in r²SCAN+rVV10 (up to 0.61 μB on an atom), but not in PBEsol and RPBE. That magnetism may be an error of the functional, which its values then carry."]}, "run_times": ["r²SCAN+rVV10 relaxation of a bulk metal in the DFT code (1 atoms): 9 s on 8 vCPUs (AMD EPYC).", "r²SCAN+rVV10 relaxation of a clean slab (64 atoms): 1,048 s on 16 vCPUs (AMD EPYC).", "PBEsol relaxation of a bulk metal in the DFT code (1 atoms): 8 s on 8 vCPUs (AMD EPYC).", "PBEsol relaxation of a clean slab, 2 runs (64 atoms): 45 to 231 s each on 16 vCPUs (AMD EPYC).", "search for sites and paths on the learned potential PET-MAD-S v1.6.0 (65 atoms): 218 s on 8 vCPUs (AMD EPYC).", "PBEsol single points that steer the search in the DFT code, 2 runs (65 atoms): 318 to 572 s each on 16 vCPUs (Intel Xeon).", "search for sites and paths on the learned potential PET-MAD-S v1.6.0, corrected to the DFT points so far, 2 runs (65 atoms): 154 to 235 s each on 8 vCPUs (AMD EPYC, Intel Xeon).", "PBEsol points that settle a minimum, and its search for lower states, in the DFT code, 2 runs (65 atoms): 255 to 417 s each on 16 vCPUs (AMD EPYC, Intel Xeon).", "PBEsol points that settle a saddle, and its search for lower states, in the DFT code (65 atoms): 590 s on 16 vCPUs (AMD EPYC 9755).", "PBEsol single point of a clean slab, with the search for lower states, in the DFT code (64 atoms): 349 s on 16 vCPUs (AMD EPYC).", "PBEsol states of a free atom in the DFT code (1 atoms): 10 s on 8 vCPUs (AMD EPYC).", "PBEsol single points for the adatom's vibrations in the DFT code, 2 runs (65 atoms): 222 to 294 s each on 16 vCPUs (Intel Xeon, Intel Xeon 6975P-C).", "r²SCAN+rVV10 single point of a clean slab, with the search for lower states, in the DFT code (64 atoms): 357 s on 16 vCPUs (AMD EPYC).", "r²SCAN+rVV10 states of a free atom in the DFT code (1 atoms): 25 s on 8 vCPUs (AMD EPYC).", "r²SCAN+rVV10 points that settle a minimum, and its search for lower states, in the DFT code, 2 runs (65 atoms): 529 to 695 s each on 16 vCPUs (AMD EPYC, Intel Xeon 6975P-C).", "r²SCAN+rVV10 points that settle a saddle, and its search for lower states, in the DFT code (65 atoms): 1,080 s on 16 vCPUs (Intel Xeon).", "RPBE relaxation of a bulk metal in the DFT code (1 atoms): 8 s on 8 vCPUs (AMD EPYC).", "RPBE relaxation of a clean slab, 2 runs (64 atoms): 99 to 370 s each on 16 vCPUs (AMD EPYC, Intel Xeon).", "RPBE single point of a clean slab, with the search for lower states, in the DFT code (64 atoms): 243 s on 16 vCPUs (AMD EPYC).", "RPBE states of a free atom in the DFT code (1 atoms): 9 s on 8 vCPUs (AMD EPYC).", "RPBE points that settle a minimum, and its search for lower states, in the DFT code, 2 runs (65 atoms): 342 to 345 s each on 16 vCPUs (AMD EPYC).", "RPBE points that settle a saddle, and its search for lower states, in the DFT code (65 atoms): 983 s on 16 vCPUs (Intel Xeon)."]}